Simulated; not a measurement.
{"material": "amorphous SiO₂/largely crystalline HfO₂ with an oxide layer of Ac", "family": "dipole layers between amorphous silica and largely crystalline hafnia", "design": {"dopant": "Ac", "codopant": null, "share": 50}, "added_cations_1e14_per_cm2": {"Ac": 7.26}, "method": "Learned potentials made this structure. NEP89 quenched the two films, and PET-MAD relaxed them, and then, with every mass set to 25 u, melted the middle of the stack at 5000 K, held it at 3200 K for 4.5 ps, cooled it to 1400 K in 9 ps and then to 100 K, and relaxed it. r²SCAN at 500 eV (PAW, Γ point, dipole correction) then relaxed it for up to 12 steps, towards 0.12 eV/Å. Atoms tagged 0 stayed where the potentials put them, and those tagged 2 moved as one body. The undoped stacks' and crystalline oxides' values were calculated beforehand in the DFT code, with the same PAW files. A threshold shift is the vacuum step of a blank, which is the same stack with a layer of HfO₂, less this stack's.", "check_against_measurements": "This method missed its check: for six elements, differences between mean shifts were 0.32 V off, where 0.25 was allowed and predicting no change gives 0.44. That supports a large change's direction, and not its size. The other quantities are unchecked. No measured shift was compared for Ac.", "limits": "There is no silicon channel, gate metal or fixed charge, and the layer was put at the interface by hand. The potentials have no explicit long-range electrostatics. PET-MAD's energies favour large dipoles more than r²SCAN's do, so it probably exaggerates differences between layers. The slab's free faces can set its gap. The melt's height is fixed by an assumed volume for each oxide, which the added thickness mostly repeats.", "note": "This is one small glass. Its step scatters from glass to glass by 0.6 to 1.2 V, depending on the layer, so only the mean of many is a prediction. A state's shares are as the DFT code divides it among the atoms, and another division would give other shares.", "zero_of_the_shifts": "The blank only adds HfO₂ to HfO₂, which should shift nothing, yet its vacuum step lies 0.26 ± 0.05 V from that of the stack with no layer, for an unknown cause. So the zero of these shifts is unsure by about that much, and those from the blank were mostly more negative than the measured ones.", "threshold_shift_of_all_cells_V": {"mean": -0.705, "standard_error": 0.076, "cells": 128, "mean_from_the_stack_with_no_layer": -0.44}, "r2SCAN": {"vacuum_step_hafnia_less_silica_eV": -0.488, "slab_gap_eV": 3.941, "highest_filled_state_shares": {"O": 0.91, "Si": 0.0, "Hf": 0.02, "Ac": 0.07}, "lowest_empty_state_shares": {"O": 0.61, "Si": 0.06, "Hf": 0.2, "Ac": 0.13}, "threshold_shift_V": -0.614, "largest_force_left_eV_per_angstrom": 0.11, "dopants": {"Ac": {"effective_coordination_number": 5.42, "oxygen_bond_angstrom": 2.513, "share_of_its_oxygens_on_Si": 0.39, "share_of_its_oxygens_on_Hf": 0.76}}, "Si_O_Si_bridges": 42, "oxygens_on_one_Si": 13, "O_O_bonds": 0}, "structure_from_the_learned_potentials": {"cell_angstrom": [10.5, 10.5, 30.0], "elements": "O Si O Si O O Si Si O Si O Si O O O O Si O O O O Si Si O O O Si O O O O O Si O O O O Si O O O O Si O O Si Si Si O O O Si O O Si O O O O O O Si Si O O O O O Si Si Si Si O O O O O Hf O Hf O Hf O O O O Hf O O O Hf O O O Hf Hf O O O O O Hf O O O Hf O O O O O Hf Hf Hf Hf Hf Hf O O Hf O O O O Hf Hf O Hf O O Hf O Hf O O O O Hf Hf Hf O O O O Ac O O Ac O Ac O O O O O Ac O Ac Ac Ac O O O Ac", "tags": "11000111100000111010100001100110101010001001010000001100100111111111110012121112111122121221121111122122122212211212212221221212222211112212121111111111111111111111", "positions_angstrom": [[0.937, 0.002, 12.673], [7.713, 3.983, 10.594], [5.775, 4.204, 5.636], [0.482, 7.724, 6.28], [7.397, 4.171, 7.646], [2.992, 3.515, 9.996], [5.413, 0.043, 10.869], [1.66, 1.016, 11.661], [7.044, 4.224, 12.072], [7.151, 4.893, 6.199], [1.87, 5.605, 8.515], [2.647, 4.184, 8.525], [4.549, 8.046, 6.538], [10.038, 4.964, 7.511], [7.01, 2.799, 9.744], [7.598, 5.382, 9.853], [6.451, 6.493, 9.859], [0.224, 9.252, 5.735], [7.41, 7.814, 10.011], [6.677, 8.81, 7.65], [0.663, 2.262, 11.533], [1.114, 0.074, 6.188], [10.056, 5.0, 5.88], [2.691, 8.866, 8.441], [0.391, 0.531, 7.556], [1.45, 6.189, 12.496], [1.766, 6.558, 14.078], [0.072, 7.45, 7.855], [1.223, 1.496, 5.407], [0.014, 6.159, 10.126], [8.627, 1.557, 12.362], [8.544, 4.627, 5.375], [2.666, 9.237, 10.016], [0.797, 4.043, 5.399], [4.212, 9.411, 10.604], [3.434, 2.932, 5.691], [6.731, 10.216, 9.908], [5.918, 7.465, 7.169], [4.088, 4.281, 7.79], [10.306, 6.548, 5.397], [5.504, 6.196, 11.158], [8.363, 1.619, 7.741], [0.286, 5.98, 8.536], [9.245, 3.618, 10.791], [2.669, 10.062, 6.241], [8.292, 3.772, 16.464], [9.507, 0.617, 8.363], [7.537, 9.067, 8.996], [5.611, 6.534, 8.461], [2.092, 7.518, 6.228], [8.942, 9.605, 8.468], [4.738, 3.371, 6.594], [7.623, 2.098, 16.293], [9.619, 1.066, 9.924], [7.131, 2.637, 8.131], [1.788, 3.089, 7.653], [9.858, 7.656, 12.14], [5.706, 2.26, 7.364], [6.842, 6.506, 6.232], [5.726, 5.573, 13.818], [3.006, 1.784, 12.16], [9.603, 2.087, 11.202], [5.595, 5.047, 12.338], [4.587, 3.783, 12.074], [3.184, 6.04, 14.578], [1.985, 0.197, 10.289], [5.881, 10.489, 12.429], [4.852, 1.546, 10.482], [3.857, 2.688, 11.096], [0.639, 7.055, 11.365], [1.808, 2.898, 6.016], [3.081, 8.616, 6.875], [2.877, 2.485, 19.966], [2.031, 8.958, 24.62], [3.878, 9.27, 19.316], [5.532, 8.956, 24.616], [7.098, 0.751, 18.466], [0.309, 6.296, 20.415], [7.238, 6.124, 19.291], [3.782, 2.559, 24.183], [0.44, 5.541, 18.618], [7.357, 4.327, 20.03], [3.12, 0.144, 14.849], [5.572, 0.191, 20.983], [3.784, 4.028, 22.792], [7.284, 4.027, 22.801], [3.905, 4.301, 20.038], [2.04, 6.515, 24.565], [5.555, 7.921, 21.02], [0.281, 4.031, 22.804], [7.281, 2.554, 24.187], [9.176, 5.093, 20.958], [4.812, 7.968, 16.658], [9.031, 6.514, 24.572], [3.714, 7.632, 20.506], [0.253, 9.523, 20.377], [5.01, 2.833, 15.883], [3.748, 6.16, 19.222], [1.934, 4.955, 20.944], [2.035, 3.707, 24.612], [7.286, 1.302, 22.601], [5.456, 9.51, 17.765], [3.79, 6.556, 22.606], [0.274, 1.305, 22.606], [7.327, 3.91, 17.878], [5.534, 5.146, 23.089], [0.279, 9.277, 22.807], [7.284, 6.555, 22.61], [1.607, 7.902, 20.479], [3.78, 9.276, 22.8], [9.03, 3.706, 24.62], [0.357, 4.974, 16.754], [5.975, 2.326, 17.713], [3.783, 7.808, 24.193], [3.788, 0.674, 20.223], [0.281, 7.81, 24.2], [9.032, 5.147, 23.096], [1.968, 0.063, 20.986], [5.533, 1.263, 24.553], [7.282, 7.807, 24.197], [3.78, 1.302, 22.601], [9.505, 7.886, 20.222], [7.284, 9.274, 22.802], [5.533, 6.512, 24.566], [1.2, 10.0, 14.566], [0.28, 2.559, 24.19], [7.028, 8.778, 18.702], [5.533, 10.39, 23.083], [0.284, 6.557, 22.615], [9.03, 8.958, 24.625], [2.03, 10.394, 23.089], [5.529, 3.704, 24.613], [7.36, 7.711, 20.316], [2.182, 4.225, 16.555], [8.618, 2.643, 20.177], [8.982, 10.417, 20.996], [2.03, 1.267, 24.557], [9.03, 10.394, 23.09], [7.335, 1.109, 20.424], [2.035, 5.147, 23.09], [8.825, 5.433, 16.409], [9.028, 1.264, 24.564], [4.496, 3.8, 18.218], [5.565, 4.896, 20.998], [8.423, 6.147, 14.097], [6.019, 2.653, 19.901], [0.797, 0.742, 16.081], [2.775, 1.889, 16.562], [4.418, 0.927, 18.207], [9.133, 0.294, 16.942], [1.885, 8.171, 14.287], [0.481, 6.035, 14.958], [0.165, 0.241, 18.879], [5.943, 10.358, 15.97], [7.785, 3.952, 14.859], [6.422, 2.147, 14.127], [1.756, 8.121, 10.774], [8.551, 9.576, 12.639], [0.467, 2.652, 20.479], [4.846, 8.807, 14.376], [9.63, 9.669, 14.766], [7.164, 8.119, 13.859], [9.845, 3.216, 16.858], [4.448, 5.47, 16.449]]}, "structure_after_r2SCAN": {"cell_angstrom": [10.5, 10.5, 30.0], "elements": "O Si O Si O O Si Si O Si O Si O O O O Si O O O O Si Si O O O Si O O O O O Si O O O O Si O O O O Si O O Si Si Si O O O Si O O Si O O O O O O Si Si O O O O O Si Si Si Si O O O O O Hf O Hf O Hf O O O O Hf O O O Hf O O O Hf Hf O O O O O Hf O O O Hf O O O O O Hf Hf Hf Hf Hf Hf O O Hf O O O O Hf Hf O Hf O O Hf O Hf O O O O Hf Hf Hf O O O O Ac O O Ac O Ac O O O O O Ac O Ac Ac Ac O O O Ac", "tags": "11000111100000111010100001100110101010001001010000001100100111111111110012121112111122121221121111122122122212211212212221221212222211112212121111111111111111111111", "positions_angstrom": [[0.94, -0.073, 12.635], [7.79, 3.992, 10.539], [5.775, 4.204, 5.636], [0.482, 7.724, 6.28], [7.397, 4.171, 7.646], [3.014, 3.506, 9.982], [5.431, 0.007, 10.793], [1.708, 0.963, 11.686], [7.164, 4.221, 12.017], [7.151, 4.893, 6.199], [1.87, 5.605, 8.515], [2.647, 4.184, 8.525], [4.549, 8.046, 6.538], [10.038, 4.964, 7.511], [7.015, 2.811, 9.735], [7.648, 5.395, 9.795], [6.472, 6.477, 9.854], [0.224, 9.252, 5.735], [7.415, 7.822, 10.014], [6.677, 8.81, 7.65], [0.733, 2.229, 11.508], [1.114, 0.074, 6.188], [10.056, 5.0, 5.88], [2.691, 8.866, 8.441], [0.391, 0.531, 7.556], [1.644, 5.839, 12.192], [2.01, 6.052, 13.792], [0.072, 7.45, 7.855], [1.223, 1.496, 5.407], [-0.027, 6.125, 10.09], [8.705, 1.514, 12.288], [8.544, 4.627, 5.375], [2.702, 9.191, 10.021], [0.797, 4.043, 5.399], [4.268, 9.34, 10.53], [3.434, 2.932, 5.691], [6.734, 10.256, 9.799], [5.918, 7.465, 7.169], [4.088, 4.281, 7.79], [10.306, 6.548, 5.397], [5.536, 6.144, 11.14], [8.363, 1.619, 7.741], [0.286, 5.98, 8.536], [9.32, 3.578, 10.659], [2.669, 10.062, 6.241], [8.554, 3.363, 16.195], [9.507, 0.617, 8.363], [7.537, 9.067, 8.996], [5.611, 6.534, 8.461], [2.092, 7.518, 6.228], [8.942, 9.605, 8.468], [4.738, 3.371, 6.594], [7.865, 1.705, 15.945], [9.686, 1.033, 9.902], [7.131, 2.637, 8.131], [1.788, 3.089, 7.653], [10.088, 7.454, 12.222], [5.706, 2.26, 7.364], [6.842, 6.506, 6.232], [5.905, 5.548, 13.784], [3.044, 1.77, 12.151], [9.682, 2.074, 11.16], [5.701, 4.991, 12.328], [4.726, 3.71, 12.003], [3.35, 5.335, 14.188], [2.035, 0.147, 10.304], [5.98, 10.375, 12.295], [4.837, 1.496, 10.421], [3.885, 2.663, 11.075], [0.773, 6.885, 11.318], [1.808, 2.898, 6.016], [3.081, 8.616, 6.875], [3.186, 1.993, 19.657], [2.364, 8.423, 24.265], [4.19, 8.785, 18.988], [5.864, 8.421, 24.261], [7.337, 0.251, 18.151], [0.653, 5.795, 20.06], [7.622, 5.628, 18.958], [4.115, 2.023, 23.827], [0.834, 5.05, 18.282], [7.673, 3.836, 19.71], [3.259, -0.271, 14.338], [5.892, -0.345, 20.641], [4.117, 3.493, 22.436], [7.616, 3.492, 22.445], [4.216, 3.8, 19.73], [2.373, 5.98, 24.209], [5.938, 7.422, 20.598], [0.614, 3.496, 22.448], [7.614, 2.019, 23.831], [9.535, 4.567, 20.61], [5.02, 7.577, 16.332], [9.364, 5.979, 24.216], [4.064, 7.146, 20.163], [0.575, 9.03, 20.046], [5.231, 2.463, 15.615], [4.06, 5.674, 18.904], [2.261, 4.455, 20.614], [2.368, 3.171, 24.257], [7.618, 0.766, 22.245], [5.73, 9.067, 17.417], [4.123, 6.021, 22.25], [0.607, 0.77, 22.25], [7.618, 3.401, 17.624], [5.867, 4.61, 22.733], [0.612, 8.741, 22.451], [7.617, 6.019, 22.254], [1.944, 7.405, 20.154], [4.113, 8.741, 22.444], [9.362, 3.17, 24.265], [0.638, 4.469, 16.438], [6.226, 1.854, 17.368], [4.116, 7.272, 23.837], [4.109, 0.191, 19.888], [0.614, 7.274, 23.844], [9.364, 4.611, 22.74], [2.311, -0.459, 20.652], [5.866, 0.727, 24.197], [7.614, 7.271, 23.841], [4.113, 0.766, 22.245], [9.857, 7.385, 19.818], [7.616, 8.738, 22.446], [5.866, 5.977, 24.21], [1.389, 9.443, 14.327], [0.613, 2.023, 23.835], [7.416, 8.253, 18.143], [5.865, 9.855, 22.728], [0.616, 6.022, 22.259], [9.362, 8.422, 24.269], [2.363, 9.858, 22.734], [5.862, 3.169, 24.257], [7.722, 7.291, 19.811], [2.43, 3.681, 16.282], [8.913, 2.141, 19.835], [9.252, 9.86, 20.654], [2.363, 0.731, 24.201], [9.363, 9.858, 22.734], [7.627, 0.628, 20.085], [2.367, 4.612, 22.735], [9.139, 5.003, 16.326], [9.36, 0.728, 24.208], [4.813, 3.323, 17.941], [5.89, 4.418, 20.66], [8.636, 6.06, 14.147], [6.298, 2.149, 19.628], [1.159, -0.054, 15.989], [3.057, 1.37, 16.175], [4.679, 0.467, 17.896], [9.36, -0.129, 16.669], [2.233, 7.656, 14.046], [0.71, 5.598, 14.694], [0.456, -0.135, 18.663], [6.09, 10.039, 15.708], [7.984, 3.736, 14.667], [6.629, 1.942, 13.81], [1.831, 8.028, 10.746], [8.72, 9.421, 12.423], [0.776, 2.146, 20.085], [5.02, 8.469, 14.043], [9.818, 9.144, 14.559], [7.342, 7.964, 13.516], [10.109, 2.717, 16.48], [4.599, 5.047, 16.208]]}, "run_times": ["melt and quench of 2 cells with the learned potential PET-MAD, 64 runs (164 atoms): 2,915 to 5,634 s each on 4 vCPUs (AMD EPYC, Intel Xeon).", "r²SCAN relaxation, 128 runs (164 atoms): 361 to 2,056 s each on 16 vCPUs (AMD EPYC, Intel Xeon).", "HSE06 single point, 4 runs (164 atoms): 862 to 1,192 s each on 16 vCPUs (AMD EPYC)."]}